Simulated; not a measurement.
{"formula": "LaNi", "space_group": "Cmcm", "property": "phonon spectrum", "method": {"name": "harmonic phonons by finite displacements in r²SCAN", "program": "The DFT code for the forces and phonopy 4.13 for the interpolation, with our own scripts for the force constants and sums", "known_error": "In our tests on crystals that r²SCAN makes metals without moments, the entropy at 298 K was typically 2% from the measured one and at worst 13% too low (13 crystals), the highest optical frequency at Γ, without any longitudinal shift, typically 4% and at worst 14% (14), and the zone's boundary wasn't tested."}, "notes": ["The force constants are from frozen waves at 12 distinct wavevectors, on a superlattice that is at least 11 Å across.", "The electrons are smeared by 0.15 eV, which weakens any anomaly that comes from the Fermi surface.", "The sums over the modes are given whether or not the crystal survives to each temperature, and leave out anharmonicity, thermal expansion and the electrons' part.", "The k-points can move a metal's low modes far: in our tests a denser mesh raised one by half in one metal, and made a large imaginary one real in another.", "An instability that the Fermi surface causes between the calculated wavevectors could be missed, as could a weak one to a uniform strain.", "The Debye temperature is that of a Debye spectrum with the same mean frequency, and can lie far from the usual one, which rests on the sound waves.", "Wavevectors q are in the reciprocal axes of the conventional cell. After ≡ comes the shortest equivalent one."], "caution": "Some of these results are doubtful; see the notes after them.", "structure": {"cell": {"a": 3.82, "b": 11.038, "c": 4.315}, "sites": [["La", "4c", 0, 0.1327, 0.25], ["Ni", "4c", 0, 0.4273, 0.25]], "relaxed_in": "r²SCAN", "starting_structure": "a calculated one from the Materials Project"}, "values": {"has_imaginary_modes": false, "highest_frequency_cm-1": 150, "optical_frequencies_at_gamma_cm-1": [68, 85, 92, 99, 111, 113, 116, 118, 122], "frequencies_at_zone_boundary_cm-1": {"q = (1, 0, 1/2) ≡ (0, 1, 1/2)": [33, 33, 59, 59, 83, 83, 100, 100, 113, 113, 149, 149], "q = (1, 0, 0) ≡ (0, 1, 0)": [37, 40, 51, 55, 57, 83, 109, 111, 116, 119, 124, 126], "q = (0, 0, 1/2)": [42, 42, 64, 64, 84, 84, 104, 104, 105, 105, 130, 130], "q = (1/2, 1/2, 0)": [48, 53, 60, 60, 74, 77, 79, 105, 107, 117, 129, 133], "q = (1/2, 1/2, 1/2)": [52, 52, 71, 71, 81, 81, 102, 102, 118, 118, 126, 126]}, "dispersion_cm-1": {"(ζ, 0, 0)": {"ζ = 0": [0, 0, 0, 68, 85, 92, 99, 111, 113, 116, 118, 122], "ζ = 1/4": [22, 30, 60, 79, 79, 83, 92, 94, 113, 114, 117, 139], "ζ = 1/2": [42, 59, 60, 64, 65, 72, 88, 105, 111, 115, 117, 143], "ζ = 3/4*": [46, 48, 57, 60, 84, 86, 96, 99, 117, 122, 123, 126], "ζ = 1": [37, 40, 51, 55, 57, 83, 109, 111, 116, 119, 124, 126]}, "(0, ζ, 0)": {"ζ = 0": [0, 0, 0, 68, 85, 92, 99, 111, 113, 116, 118, 122], "ζ = 1/4*": [10, 14, 21, 66, 83, 85, 109, 111, 113, 117, 119, 122], "ζ = 1/2": [19, 27, 39, 59, 76, 82, 110, 114, 116, 119, 121, 122], "ζ = 3/4*": [28, 40, 50, 52, 65, 82, 109, 113, 115, 119, 123, 126], "ζ = 1": [37, 40, 51, 55, 57, 83, 109, 111, 116, 119, 124, 126]}, "(0, 0, ζ)": {"ζ = 0": [0, 0, 0, 68, 85, 92, 99, 111, 113, 116, 118, 122], "ζ = 1/8*": [10, 14, 31, 67, 87, 91, 97, 110, 110, 116, 122, 123], "ζ = 1/4*": [20, 31, 56, 63, 88, 88, 96, 105, 106, 113, 124, 129], "ζ = 3/8*": [30, 49, 55, 69, 85, 86, 101, 103, 104, 109, 126, 132], "ζ = 1/2": [42, 42, 64, 64, 84, 84, 104, 104, 105, 105, 130, 130]}}, "density_of_states": {"bin_width_cm-1": 10, "percent_of_modes": [0, 1, 2, 3, 5, 9, 10, 8, 12, 6, 12, 14, 11, 5, 1]}, "mean_frequency_cm-1": 89, "mean_frequency_by_element_cm-1": {"La": 81, "Ni": 97}, "debye_temperature_of_the_mean_frequency_K": 171, "widest_gap_cm-1": 0, "zero_point_energy_meV_per_atom": 16.6, "vibrational_free_energy_meV_per_atom": {"50 K": 15, "100 K": 6, "200 K": -26, "298 K": -70, "600 K": -251, "1000 K": -551}, "vibrational_entropy_J_per_K_mol_atoms": {"50 K": 9.5, "100 K": 22.4, "200 K": 38.4, "298 K": 48.1, "600 K": 65.4, "1000 K": 78.1}, "isochoric_heat_capacity_J_per_K_mol_atoms": {"50 K": 14.9, "100 K": 21.6, "200 K": 24.0, "298 K": 24.5, "600 K": 24.8, "1000 K": 24.9}, "isochoric_specific_heat_at_298_K_J_per_g_K": 0.248, "mean_on_site_force_constant_N_per_m": {"La": 61, "Ni": 35}, "rms_displacement_along_one_axis_at_298_K_Å": null, "rms_displacement_along_one_axis_at_0_K_Å": null, "rms_displacement_by_axis_at_298_K_Å": null}, "measured": ["Measured: Debye temperature 166 K (CrB type, from Bloch-Grüneisen fit to resistivity, Bloch-Grüneisen resistivity fit)."], "ground_state": {"method": "r²SCAN", "program": "dft", "energy_above_hull_meV_per_atom": 0, "magnetic_order": "none"}, "notes_on_the_results": {"notes": ["No mode is imaginary at the wavevectors that were calculated. Between them the interpolation dips to 8i cm⁻¹ in a few modes, which is probably its own error. Calculated directly at q = (1/4, 0, 0), where it gave 8i, the lowest mode is 22 cm⁻¹.", "The zone's boundary is listed only where a wave doubles the cell. The softest mode there has 88% of its kinetic energy on La and 12% on Ni. La moves furthest.", "The spectrum has no gap wider than 6 cm⁻¹.", "The displacements are unsettled and may be far off, and the sums at 50 to 200 K are less sure than the rest, since they rest on the longest waves, which the interpolation makes too soft.", "The dispersion's lines are in the reciprocal axes of the conventional cell, and run from Γ up to the wave that doubles the primitive cell. A point with * is interpolated, which is least sure for the lowest branches, and can make a real mode imaginary. Here the interpolation may well make the lowest modes too soft."]}, "run_times": {"this_property": ["r²SCAN single point, 9 runs: from 31 s (4 atoms, 1,536 k-points) to 3.5 min (8 atoms, 768 k-points) on 4 vCPUs, summing to 22 min.", "r²SCAN single point, 9 runs: from 16 s (4 atoms, 1,536 k-points) to 3.6 min (32 atoms, 192 k-points) on 16 vCPUs, summing to 9.7 min.", "r²SCAN single point, 5 runs: from 4 s (8 atoms, 768 k-points) to 9 s (32 atoms, 192 k-points) on one H100 GPU, summing to 26 s.", "r²SCAN single point, 22 runs (16 atoms, 384 k-points): 99 s to 2.9 min each on 16 vCPUs, summing to 44 min.", "phonopy, phonon spectrum and thermal properties from given force constants (4 atoms): 1 s on 4 vCPUs (Intel Xeon).", "phonopy, phonon density of states from given force constants (4 atoms): 2 s on 4 vCPUs (Intel Xeon).", "phonopy, phonon dispersion from given force constants (4 atoms): 1 s on 4 vCPUs (Intel Xeon).", "Together these used 16 vCPU-hours and 26 s of an H100."]}}